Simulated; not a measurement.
{"formula": "AuTiS2", "space_group": "R-3m", "property": "Mössbauer parameters", "of": {"nucleus": "197Au"}, "method": {"name": "r²SCAN", "program": "dft", "known_error": "Those of linear gold(I) were 11 to 38% too small, and those of square-planar gold(III) up to 1.9 mm/s off, most of all where the measured one is near zero."}, "notes": ["Spin–orbit coupling is left out, which can move the gradients at and beside Au. In our tests it moved some heavy elements' by next to nothing, and Bi's in Bi₂Se₃ by over half."], "values": {"sites": {"Au": {"isomer_shift_mm_per_s": null, "quadrupole_splitting_mm_per_s": -3.92, "Vzz_1e21_V_per_m2": -37.0, "asymmetry": 0, "Vzz_axis": "along c (towards a neighbouring S)"}}}, "structure": {"cell": {"a": 3.403, "c": 22.563}, "sites": [["Au", "3a", 0, 0, 0], ["Ti", "3b", 0, 0, 0.5], ["S", "6c", 0, 0, 0.1031]], "relaxed_in": "r²SCAN", "starting_structure": "a calculated one from the Alexandria database"}, "ground_state": {"method": "r²SCAN", "program": "dft", "energy_above_hull_meV_per_atom": 61, "magnetic_order": "none"}, "notes_on_the_results": {"notes": ["The parameters are for atoms at rest. Velocities are for the γ ray of 77.3 keV. The splitting has the sign of eQVzz, for the ground level's tabulated quadrupole moment Q of +547 mb (Stone, IAEA, INDC(NDS)-0833, 2021).", "At Au the isomer shift comes out as +1.39 mm/s.", "By Löwdin's projections in the DFT code, Au's d orbitals hold 9.69 electrons, and dxy + dx²−y² − (dxz + dyz)/2 − dz² is +0.23, with z along the axis of Vzz. These counts move charge from anions to cations, so they compare only between sites with like neighbours, and to about 0.03 electron. A positive imbalance makes Vzz more positive, but uneven p orbitals, which aren't counted, often outweigh it.", "The isomer shift is against a source in Pt, from the density at the nucleus by a straight line that is fitted to the measured shifts of 12 sites. It misses those by nearly a fifth of their range, so the shift isn't given as a value."]}, "run_times": {"this_property": ["r²SCAN single point with electric field gradients (4 atoms, 17,150 k-points): 2.8 min on 4 vCPUs (Intel Xeon).", "r²SCAN single point with electric field gradients on a coarser k-mesh as a check (4 atoms, 5,776 k-points): 46 s on 4 vCPUs (Intel Xeon).", "r²SCAN single point (4 atoms, 3,200 k-points): 19 s on 4 vCPUs (AMD EPYC).", "Together these used 16 vCPU-minutes."]}}